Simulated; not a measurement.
{"formula": "CaFeSn2O6", "space_group": "P4_2/nmc", "property": "phonon spectrum", "method": {"name": "harmonic phonons by finite displacements in r²SCAN+U", "program": "The DFT code for the forces and phonopy 4.13 for the interpolation, with our own scripts for the force constants and sums", "known_error": "In our tests of r²SCAN on magnetic insulators, mostly with a U, the highest optical frequency at Γ, without any longitudinal shift, was typically 1% from the measured one and at worst 35% (17 crystals), and the entropy, which lacks the spins' part, up to 22% too low (4)."}, "notes": ["The force constants are from frozen waves at 6 distinct wavevectors, on a superlattice that is at least 15 Å across.", "The LO–TO splitting is from Born charges and ε∞ found by perturbation theory with PBEsol+U, on the crystal as relaxed in PBEsol+U, with a U of 3.5 eV on Fe, so the longitudinal modes and the highest frequency are less sure than the rest.", "The optical frequencies at Γ are without the shift of the longitudinal modes.", "The sums over the modes are given whether or not the crystal survives to each temperature, and leave out anharmonicity, thermal expansion and the spins' part.", "An instability between the calculated wavevectors could be missed, as could a weak one to a uniform strain.", "The Debye temperature is that of a Debye spectrum with the same mean frequency, and can lie far from the usual one, which rests on the sound waves.", "The dispersion's lines are in the reciprocal axes of the conventional cell, and run from Γ up to the wave that doubles the primitive cell. A point with * is interpolated, which is least sure for the lowest branches, and can make a real mode imaginary. At ζ = 0 the longitudinal modes have their shift for that direction. Only the lowest and the highest modes are listed, and … stands for the rest.", "The values leave out spin–orbit coupling.", "The remaining notes are on the crystal's structure and ground state.", "In our tests on oxides, the gap in r²SCAN with a U missed measured ones by 0.5 eV on average, and was about as often too wide as too narrow.", "r²SCAN+U can choose the wrong magnetic order, or give one to a crystal that really has none."], "caution": "The crystal's structure or ground state is in some doubt; see the notes after the results.", "structure": {"origin_choice": 2, "cell": {"a": 7.767, "c": 7.843}, "sites": [["Ca", "4d", 0.25, 0.25, 0.2203], ["Fe", "2a", 0.75, 0.25, 0.75], ["Fe", "2b", 0.75, 0.25, 0.25], ["Sn", "8e", 0, 0, 0], ["O", "8f", 0.0635, 0.9365, 0.25], ["O", "8g", 0.25, 0.0679, 0.9602], ["O", "8g", 0.25, 0.5454, 0.5844]], "relaxed_in": "r²SCAN+U (U = 2.5 eV on Fe)", "starting_structure": "a calculated one from the Open Quantum Materials Database"}, "values": {"has_imaginary_modes": false, "highest_frequency_cm-1": 725, "optical_frequencies_at_gamma_cm-1": [60, 60, 70, 99, 104, 104, 104, 104, 119, 122, 122, 125, 135, 139, 139, 143, 156, 156, 156, 166, 167, 176, 176, 177, 178, 178, 182, 183, 183, 203, 208, 218, 218, 218, 219, 219, 222, 223, 235, 235, 236, 238, 238, 238, 240, 243, 243, 248, 256, 256, 265, 270, 272, 272, 275, 287, 288, 302, 302, 312, 315, 328, 328, 339, 339, 339, 356, 378, 378, 379, 380, 381, 391, 391, 410, 417, 423, 423, 439, 440, 440, 451, 466, 473, 473, 475, 475, 478, 492, 498, 503, 504, 504, 506, 527, 537, 548, 564, 568, 579, 581, 581, 587, 595, 595, 604, 650, 650, 657, 657, 657, 666, 666, 706, 712, 713, 713], "highest_longitudinal_frequency_at_gamma_cm-1": 721, "frequencies_at_zone_boundary_cm-1": {"Z": [60, 60, 70, 70, 93, 93, 94, 94, 113, 113, 115, 115, 127, 127, 127, 127, 140, 140, 147, 147, 157, 157, 159, 159, 163, 163, 174, 174, 185, 185, 185, 185, 191, 191, 206, 206, 214, 214, 225, 225, 229, 229, 231, 231, 232, 232, 254, 254, 261, 261, 263, 263, 263, 263, 272, 272, 286, 286, 287, 287, 296, 296, 313, 313, 325, 325, 330, 330, 373, 373, 376, 376, 381, 381, 392, 392, 393, 393, 422, 422, 427, 427, 450, 450, 461, 461, 474, 474, 474, 474, 499, 499, 512, 512, 524, 524, 540, 540, 540, 540, 542, 542, 557, 557, 583, 583, 596, 596, 650, 650, 659, 659, 669, 669, 674, 674, 711, 711, 716, 716], "M": [69, 69, 91, 91, 99, 99, 101, 101, 107, 107, 116, 116, 125, 125, 127, 127, 134, 134, 157, 157, 162, 162, 162, 162, 167, 167, 168, 168, 185, 185, 195, 195, 198, 198, 200, 200, 214, 214, 222, 222, 225, 225, 228, 228, 235, 235, 246, 246, 252, 252, 258, 258, 271, 271, 282, 282, 284, 284, 298, 298, 299, 299, 309, 309, 326, 326, 328, 328, 340, 340, 375, 375, 384, 384, 394, 394, 411, 411, 425, 425, 428, 428, 456, 456, 459, 459, 476, 476, 484, 484, 500, 500, 520, 520, 520, 520, 532, 532, 553, 553, 567, 567, 573, 573, 575, 575, 583, 583, 588, 588, 592, 592, 702, 702, 713, 713, 714, 714, 723, 723], "X": [71, 71, 75, 75, 89, 89, 103, 103, 115, 115, 119, 119, 132, 132, 135, 135, 136, 136, 141, 141, 142, 142, 153, 153, 158, 158, 173, 173, 179, 179, 190, 190, 210, 210, 211, 211, 216, 216, 222, 222, 226, 226, 236, 236, 238, 238, 243, 243, 256, 256, 262, 262, 266, 266, 274, 274, 290, 290, 294, 294, 297, 297, 309, 309, 314, 314, 338, 338, 350, 350, 374, 374, 380, 380, 398, 398, 403, 403, 422, 422, 433, 433, 450, 450, 459, 459, 470, 470, 485, 485, 490, 490, 509, 509, 531, 531, 545, 545, 556, 556, 557, 557, 558, 558, 576, 576, 591, 591, 593, 593, 657, 657, 666, 666, 703, 703, 714, 714, 724, 724], "R": [80, 80, 93, 93, 93, 93, 98, 98, 107, 107, 115, 115, 122, 122, 125, 125, 134, 134, 150, 150, 162, 162, 165, 165, 174, 174, 176, 176, 181, 181, 193, 193, 198, 198, 200, 200, 205, 205, 221, 221, 234, 234, 238, 238, 241, 241, 245, 245, 251, 251, 256, 256, 266, 266, 272, 272, 286, 286, 291, 291, 300, 300, 308, 308, 317, 317, 324, 324, 372, 372, 374, 374, 382, 382, 388, 388, 404, 404, 422, 422, 426, 426, 449, 449, 454, 454, 467, 467, 491, 491, 505, 505, 524, 524, 533, 533, 537, 537, 547, 547, 548, 548, 565, 565, 569, 569, 578, 578, 590, 590, 657, 657, 674, 674, 705, 705, 716, 716, 721, 721], "A": [88, 88, 97, 97, 108, 108, 108, 108, 110, 110, 120, 120, 120, 120, 120, 120, 126, 126, 140, 140, 156, 156, 156, 156, 160, 160, 172, 172, 202, 202, 211, 211, 211, 211, 217, 217, 217, 217, 219, 219, 233, 233, 234, 234, 235, 235, 235, 235, 247, 247, 262, 262, 269, 269, 269, 269, 275, 275, 275, 275, 292, 292, 293, 293, 332, 332, 345, 345, 367, 367, 367, 367, 379, 379, 396, 396, 417, 417, 417, 417, 423, 423, 458, 458, 459, 459, 459, 459, 498, 498, 498, 498, 522, 522, 528, 528, 552, 552, 554, 554, 554, 554, 559, 559, 574, 574, 580, 580, 580, 580, 591, 591, 710, 710, 710, 710, 718, 718, 720, 720]}, "dispersion_cm-1": {"(ζ, 0, 0)": {"ζ = 0": [0, 0, 0, 60, 66, 70, 99, 104, 104, 104, 116, 119, 122, 122, 125, 135, 139, 139, 143, "…", 666, 706, 712, 713, 713, 721], "ζ = 1/4*": [39, 40, 70, 76, 80, 82, 98, 100, 108, 109, 110, 118, 119, 125, 133, "…", 707, 712, 714, 718, 723], "ζ = 1/2": [71, 71, 75, 75, 89, 89, 103, 103, 115, 115, 119, 119, 132, 132, 135, 135, 136, 136, 141, 141, 142, 142, 153, 153, 158, 158, 173, 173, 179, 179, "…", 657, 657, 666, 666, 703, 703, 714, 714, 724, 724]}, "(ζ, ζ, 0)": {"ζ = 0": [0, 0, 0, 60, 66, 70, 99, 104, 104, 104, 116, 119, 122, 122, 125, 135, 139, 139, 143, "…", 666, 706, 712, 713, 713, 721], "ζ = 1/4*": [53, 55, 77, 89, 91, 102, 104, 105, 106, 112, 114, 116, 117, 119, 126, "…", 709, 712, 717, 718, 723], "ζ = 1/2": [69, 69, 91, 91, 99, 99, 101, 101, 107, 107, 116, 116, 125, 125, 127, 127, 134, 134, 157, 157, 162, 162, 162, 162, 167, 167, 168, 168, 185, 185, "…", 592, 592, 702, 702, 713, 713, 714, 714, 723, 723]}, "(0, 0, ζ)": {"ζ = 0": [0, 0, 0, 60, 60, 70, 104, 104, 104, 104, 106, 119, 122, 122, 125, 135, 139, 139, 143, 156, 156, 156, 166, 167, 176, 176, "…", 666, 666, 676, 706, 712, 713, 713], "ζ = 1/4*": [38, 38, 64, 64, 74, 84, 95, 95, 106, 106, 110, 121, 123, 124, 124, 133, 141, 143, 143, 153, 153, 161, "…", 668, 668, 677, 708, 712, 715, 715], "ζ = 1/2": [60, 60, 70, 70, 93, 93, 94, 94, 113, 113, 115, 115, 127, 127, 127, 127, 140, 140, 147, 147, 157, 157, 159, 159, 163, 163, 174, 174, 185, 185, "…", 659, 659, 669, 669, 674, 674, 711, 711, 716, 716]}}, "density_of_states": {"bin_width_cm-1": 40, "percent_of_modes": [0, 2, 8, 9, 9, 10, 9, 7, 3, 6, 5, 5, 5, 6, 6, 2, 2, 5, 1]}, "mean_frequency_cm-1": 340, "mean_frequency_by_element_cm-1": {"Ca": 205, "Fe": 195, "Sn": 214, "O": 429}, "debye_temperature_of_the_mean_frequency_K": 652, "widest_gap_cm-1": 0, "zero_point_energy_meV_per_atom": 63.2, "vibrational_free_energy_meV_per_atom": {"50 K": 63, "100 K": 62, "200 K": 53, "298 K": 36, "600 K": -52, "1000 K": -225}, "vibrational_entropy_J_per_K_mol_atoms": {"50 K": 1.1, "100 K": 4.6, "200 K": 12.8, "298 K": 19.9, "600 K": 35.1, "1000 K": 47.3}, "isochoric_heat_capacity_J_per_K_mol_atoms": {"50 K": 2.7, "100 K": 8.1, "200 K": 15.7, "298 K": 19.5, "600 K": 23.3, "1000 K": 24.3}, "isochoric_specific_heat_at_298_K_J_per_g_K": 0.455, "mean_on_site_force_constant_N_per_m": {"Ca": 118, "Fe": 159, "Sn": 417, "O": 200}, "rms_displacement_along_one_axis_at_298_K_Å": {"Ca": 0.094, "Fe": 0.08, "Sn": 0.055, "O": 0.082}, "rms_displacement_along_one_axis_at_0_K_Å": {"Ca": 0.051, "Fe": 0.044, "Sn": 0.029, "O": 0.056}, "rms_displacement_by_axis_at_298_K_Å": {"Ca": {"c": 0.068, "perpendicular to c": 0.104}, "Fe": {"c": 0.086, "perpendicular to c": 0.077}, "Sn": {"c": 0.056, "perpendicular to c": 0.055}, "O": {"c": 0.078, "perpendicular to c": 0.084}}}, "ground_state": {"method": "r²SCAN+U", "program": "dft", "energy_above_hull_meV_per_atom": 6, "magnetic_order": "ferromagnetic", "kind_of_order_is_decided_in_this_method": false}, "notes_on_the_results": {"notes": ["The zone's boundary is listed only where a wave doubles the cell. The softest mode there has 46% of its kinetic energy on Ca, 37% on Sn and 17% on O, and moves the atoms mostly perpendicular to c. Ca moves furthest.", "The spectrum has no gap wider than 6 cm⁻¹.", "The forces are those of its calculated ferromagnetic order at 0 K.", "The remaining notes are on the crystal's structure and ground state.", "The lowest calculated mixture of competing phases rests on the fitted energy of Fe, with which that metal's compounds are usually off by 0.1 eV for each of its atoms, and seldom by over 0.3. Alloys and other metal-rich compounds of Fe are left out in r²SCAN+U, and one of them might lower the mixture.", "The magnetic order is undecided, since the lowest states are too close to rank with confidence.", "The gap depends on the order: in r²SCAN+U and on the same k-points, another state, with opposed spins and no net moment, has a gap that is 0.09 eV wider."]}, "run_times": {"this_property": ["r²SCAN+U single point, 85 runs (spin-polarised): from 36 s (40 atoms, 4×4×4 k-mesh) to 7.0 min (80 atoms, 32 k-points) on 16 vCPUs, summing to 5.6 h.", "PBEsol+U single point, 2 runs (40 atoms, 3×3×3 k-mesh, spin-polarised): 27 to 30 s each on 4 vCPUs (AMD EPYC).", "PBEsol+U single point, 2 runs (40 atoms, spin-polarised): 21 s (5×5×5 k-mesh) and 24 s (128 k-points) on 16 vCPUs (AMD EPYC).", "PBEsol+U search for the lowest filling of the orbitals (40 atoms, 8 k-points, spin-polarised, light settings): 17 min on 4 vCPUs (AMD EPYC).", "PBEsol+U relaxation (40 atoms, 36 k-points, spin-polarised, 5 steps): 19 s on 16 vCPUs (AMD EPYC).", "PBEsol+U single point with band energies, 2 runs (40 atoms, 5×5×5 k-mesh, spin-polarised): 26 s (bands at 3 k-points) and 39 s (bands at 54 k-points) on 16 vCPUs (AMD EPYC).", "PBEsol+U DFPT permittivity and Born charges with their ground state (40 atoms, 48 k-points, 4×4×4 k-mesh for the field's response in a reduced basis, spin-polarised): 7.3 min on 32 vCPUs (AMD EPYC).", "phonopy, phonon spectrum and thermal properties from given force constants (40 atoms): 6 s on 4 vCPUs (AMD EPYC).", "phonopy, phonon density of states from given force constants (40 atoms): 2 s on 4 vCPUs (AMD EPYC).", "phonopy, phonon dispersion from given force constants (40 atoms): 3 s on 4 vCPUs (AMD EPYC).", "Together these used 95 vCPU-hours."]}}